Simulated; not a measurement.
{"formula": "BaPt2P3", "space_group": "P2_1/c", "property": "doping limits", "method": {"name": "r²SCAN supercells of the charged native defects, at one k-point, corrected for their size, and set against HSE06's band edges", "program": "VASP 6.6.1, with our DFT code for the band edges and the permittivity, and pydefect 0.10.1 for the correction", "known_error": "Where two crystals' limits differed by 0.75 eV or more, the one with the lower value had reached the higher measured carrier density in 26 of 26 p-type pairs, mostly against three oxides, and 36 of 47 n-type ones, and in wide gaps the limits can be too hopeful by 0.7 eV or more."}, "notes": ["The limits are from vacancies of Ba, Pt and P; the vacancy of a whole P₂ group; interstitial Ba, Pt and P; the antisites Ba on Pt, Ba on P, Pt on Ba, Pt on P, P on Ba and P on Pt. Net charges are in brackets, with any spin. The elements' usual charges are no guide here, so each is taken with its electrons paired at growing charges of both signs, up to one that is too great for it, and beyond 4 only as far as its ions' full charges lead. One that involves only Ba keeps its usual charge, though. Unpaired electrons are tried where one of those states has a level for them. A listed state needn't be the defect's stable one anywhere in the gap, and at a high charge may include carriers that the host traps beside it. A defect that rebuilds its bonds in a way that wasn't calculated may cost less, which would make a limit too hopeful. No group was calculated as an interstitial. The supercell has 48 atoms, and its images lie 10.2 Å apart. There, at one mean-value k-point, away from Γ, VASP relaxed 233 defect structures with PBEsol, and then, with r²SCAN, each defect's best at each charge that it held. A relaxation stops, often at its first step in the second functional, once it is predicted to gain under 4 meV more in the first or 8 meV in the second, and that gain is counted. One that runs out of steps may have up to 50 meV left. The size correction (after Kumagai and Oba) uses a static permittivity of 20 to 36 by axis.", "A limit is the Fermi level at which the first of these native defects costs nothing, and says nothing of whether a dopant dissolves or is shallow."], "caution": "The crystal's structure or ground state is in some doubt; see the notes after the results.", "values": {"host_band_gap_eV": 0.47, "p_type_limit_above_valence_band_eV": -0.29, "n_type_limit_below_conduction_band_eV": -0.64, "growth_for_these_limits": "the best for each doping"}, "structure": {"cell": {"a": 8.365, "b": 5.802, "c": 11.7, "beta": 106.78}, "sites": [["Ba", "4e", 0.2403, 0.0861, 0.3521], ["Pt", "2a", 0, 0, 0], ["Pt", "2b", 0.5, 0, 0], ["Pt", "4e", 0.3384, 0.5161, 0.1613], ["P", "4e", 0.0693, 0.1207, 0.5699], ["P", "4e", 0.2757, 0.6158, 0.5829], ["P", "4e", 0.4551, 0.1522, 0.1746]], "relaxed_in": "r²SCAN", "starting_structure": "a calculated one from the Materials Project"}, "ground_state": {"method": "r²SCAN", "program": "our DFT code", "energy_above_hull_meV_per_atom": 0, "magnetic_order": "none"}, "notes_on_the_results": {"notes": ["Aligned by the mean electrostatic potential, HSE06's valence-band top lies 0.26 eV below r²SCAN's, and its conduction-band bottom 0.04 eV above r²SCAN's, whose gap is 0.17 eV with the supercell's settings. These values leave out spin–orbit coupling, which hardly changes the ground state's gap. The chemical potentials are bounded by the crystal's competing phases, calculated in our DFT code with r²SCAN at 0 K. Any lower form of its own formula is ignored.", "p-type limit: −0.29 eV, counted from the valence-band top into the gap, and so inside the band. Only with the Fermi level there would the Pt vacancy (3+, spin 1/2) and interstitial Pt (4+) cost nothing. By HSE06's edges that is too near the edge to tell whether p-type doping is hindered. This is in the growth that favours p-type doping most, with chemical potentials, counted from the elements at 0 K, of −2.33 eV for Ba, −0.74 eV for Pt and −0.82 eV for P, in equilibrium with solid PtP₂ from the Materials Project.", "In that growth, with the Fermi level at the valence-band top, the formation energies, in the order in which the donors would pin it, are 0.86 eV for the Pt vacancy (3+, spin 1/2), 1.15 eV for interstitial Pt (4+), 1.19 eV for the Pt vacancy (4+), 0.61 eV for the Pt vacancy (2+), 0.95 eV for interstitial P (3+), 0.97 eV for Pt on P (3+), 1.41 eV for Ba on Pt (4+), 1.76 eV for the P vacancy (4+, spin 1/2), 1.32 eV for the P vacancy (3+), 3.23 eV for the P₂ vacancy (6+), 2.74 eV for Ba on P (5+), 2.25 eV for the P₂ vacancy (4+), 2.88 eV for the P₂ vacancy (5+, spin 1/2), 1.15 eV for interstitial Ba (2+), 1.88 eV for P on Pt (3+), 1.51 eV for Ba on Pt (2+), 2.31 eV for P on Ba (3+), 1.56 eV for the P vacancy (2+, spin 1/2), 2.35 eV for the P₂ vacancy (3+, spin 1/2), 1.57 eV for interstitial Pt (2+), 3.23 eV for Pt on Ba (4+), 2.48 eV for Ba on P (3+), 0.85 eV for the Pt vacancy (+, spin 1/2), 2.12 eV for P on Pt (2+, spin 1/2), 2.13 eV for Pt on Ba (2+), 1.21 eV for interstitial P (+), 2.51 eV for the P₂ vacancy (2+), 2.58 eV for P on Ba (2+, spin 1/2), 2.67 eV for Ba on P (2+, spin 1/2), 1.36 eV for Pt on P (+), 1.40 eV for interstitial Pt (+, spin 1/2), 1.67 eV for Ba on Pt (+, spin 1/2), 1.74 eV for the P vacancy (+), 2.02 eV for P on Pt (+), 2.68 eV for P on Ba (+), 2.73 eV for the P₂ vacancy (+, spin 1/2) and 3.09 eV for Ba on P (+). Where a defect costs more at a greater charge, by these energies it never takes that charge with the Fermi level in the gap. Around the Pt vacancy (3+, spin 1/2), its 4 nearest P (at first 2.35 to 2.44 Å away) move by up to 0.2 Å outwards and 0.1 Å inwards.", "n-type limit: −0.64 eV, counted from the conduction-band bottom into the gap, and so inside the band. Only with the Fermi level there would the Pt vacancy (2−) cost nothing. This is in the growth that favours n-type doping most, with chemical potentials, counted from the elements at 0 K, of −2.50 eV for Ba, −0.40 eV for Pt and −0.99 eV for P, in equilibrium with solid PtP₂ from the Materials Project and solid BaPt₃P₂ from Alexandria. The limit depends on how stable solid BaPt₃P₂ really is, for which only a predicted structure was used.", "In that growth, with the Fermi level at the conduction-band bottom, the formation energies, in the order in which the acceptors would pin it, are 1.28 eV for the Pt vacancy (2−), 1.71 eV for the Ba vacancy (2−), 2.49 eV for Pt on Ba (2−), 3.93 eV for P on Ba (3−), 1.42 eV for Pt on P (−), 1.51 eV for interstitial P (−), 1.57 eV for the Pt vacancy (−, spin 1/2), 1.65 eV for the Ba vacancy (−, spin 1/2), 3.50 eV for P on Ba (2−, spin 1/2), 2.06 eV for the P vacancy (−), 4.59 eV for the P₂ vacancy (2−), 2.61 eV for P on Pt (−), 3.18 eV for P on Ba (−), 3.95 eV for Ba on P (−) and 4.37 eV for the P₂ vacancy (−, spin 1/2). Where a defect costs more at a greater charge, by these energies it never takes that charge with the Fermi level in the gap. Around the Pt vacancy (2−), its 4 nearest P (at first 2.35 to 2.44 Å away) move about 0.05 Å outwards.", "Pt on Ba (3+), Pt on P (5+), Pt on P (7+), Pt on P (4+) and Pt on P (6+) are left out, since each doesn't hold that charge here, and takes electrons from the valence band or from distant atoms. The Pt vacancy (4−), the Pt vacancy (3−), the P vacancy (3−), the P vacancy (2−), the P₂ vacancy (4−), the P₂ vacancy (3−), interstitial Pt (2−), interstitial Pt (−), interstitial P (3−), interstitial P (2−), Ba on Pt (2−), Ba on Pt (−), Ba on P (3−), Ba on P (2−), Pt on Ba (4−), Pt on Ba (3−), Pt on P (3−), Pt on P (2−), P on Ba (5−), P on Ba (4−), P on Pt (3−) and P on Pt (2−) are left out, since each doesn't hold that charge here, and gives electrons to the conduction band or to distant atoms. Whether a defect holds a charge was tested only in PBEsol or r²SCAN, so a state that is left out might be held with the Fermi level between r²SCAN's band edge and HSE06's. The p-type limit lies beyond r²SCAN's own band edge, so such a state could pin the Fermi level sooner. A hole or an electron in a wide orbital that is made of a band's own states is taken to move with that band's edge from r²SCAN to HSE06. The formation energies above include that change, which is 0.52 eV for the Pt vacancy (4+), 0.26 eV for the Pt vacancy (3+, spin 1/2), 0.26 eV for the P vacancy (4+, spin 1/2), 0.52 eV for the P₂ vacancy (6+), 0.52 eV for the P₂ vacancy (5+, spin 1/2), 0.52 eV for interstitial Pt (2+), 0.26 eV for interstitial Pt (+, spin 1/2), 0.52 eV for Pt on Ba (4+), 0.26 eV for P on Pt (2+, spin 1/2), 0.26 eV for the Pt vacancy (−, spin 1/2), 0.09 eV for the P vacancy (−), 0.09 eV for the P₂ vacancy (2−), 0.09 eV for the P₂ vacancy (−, spin 1/2), 0.09 eV for Ba on P (−), 0.09 eV for Pt on P (−), 0.09 eV for P on Ba (3−) and 0.04 eV for P on Ba (2−, spin 1/2).", "The remaining notes are on the crystal's structure and ground state.", "In r²SCAN, a gap as narrow as this crystal's is often half the real one, or less."]}, "run_times": {"this_property": ["Our DFT code, r²SCAN single point (24 atoms, 18 k-points): 16 s on 4 vCPUs (AMD EPYC).", "Our DFT code, HSE06 single point with band energies, 3 runs (24 atoms, 36 k-points): from 7.2 min (bands at 6 k-points) to 9.8 min (bands at 14 k-points) on 32 vCPUs (AMD EPYC), summing to 27 min.", "Our DFT code, r²SCAN single point with band energies (24 atoms, 36 k-points, bands at 4 k-points): 9 s on 16 vCPUs (AMD EPYC).", "Our DFT code, r²SCAN DFPT Γ-point phonons, permittivity and Born charges with their ground state (24 atoms, 80 k-points, further k-points of its own for the field's response): 12 min on 16 vCPUs (AMD EPYC).", "pydefect, finite-size charge corrections, 291 runs: 2 to 4 s each on 4 vCPUs, summing to 11 min.", "Its runs, timed or not, include those on the perfect crystal, and any on an element, but not those behind its hull of competing phases."]}}